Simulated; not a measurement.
{"formula": "SnGe7Te8", "space_group": "R3m", "property": "core-level binding energy in X-ray photoemission", "of": {"line": "Sn 3d5/2"}, "method": {"name": "HSE06 without the valence electrons' spin–orbit coupling, with a core electron taken out of one atom in a supercell of 64 atoms, and the valence electrons relaxed (ΔSCF)", "program": "dft", "known_error": "In our tests without moments, this calculation in HSE06 put 15 measured lines of elements past Ti too low by 0.4 to 2.8 eV, so only differences between one element's crystals should be set against measurements."}, "notes": ["The hole leaves the supercell charged. The DFT code adds 0.05 eV for its periodic images, with the electrons' permittivity of 31.5 to 39.0 that it gives in r²SCAN.", "Counted from the valence band's top, an energy tells as much of that top as of the atom's charge, and a spectrum that is counted from the Fermi level would lie higher.", "If the valence band's top is mainly of the p states of Te, spin–orbit coupling would raise it, and the energy with it, by tenths of an eV.", "The energies are the calculation's own, with no measured line to set their scale. In the supercell, the DFT code's search for a lower state of the electrons was off. Satellites, vibrations and surfaces are left out."], "caution": "The crystal's structure or ground state is in some doubt; see the notes after the results.", "values": {"binding_energy_from_the_valence_band_top_eV": 483.02, "counted_from": "the valence band's top"}, "structure": {"cell": {"a": 8.415, "c": 21.837}, "sites": [["Sn", "3a", 0, 0, 0], ["Ge", "3a", 0, 0, 0.4979], ["Ge", "9b", 0.1672, 0.8328, 0.3267], ["Ge", "9b", 0.1662, 0.8338, 0.8279], ["Te", "3a", 0, 0, 0.2611], ["Te", "3a", 0, 0, 0.7614], ["Te", "9b", 0.1619, 0.8381, 0.5923], ["Te", "9b", 0.1685, 0.8315, 0.0964]], "relaxed_in": "r²SCAN+rVV10", "starting_structure": "an ordered model of a disordered alloy, made by putting other elements into a structure from the Materials Project or the Crystallography Open Database and relaxing it with the learned potential PET-OMat"}, "ground_state": {"method": "r²SCAN+rVV10", "program": "dft", "energy_above_hull_meV_per_atom": 30, "magnetic_order": "none"}, "notes_on_the_results": {"notes": ["The same calculation in plain r²SCAN gives 485.52 eV. Part of that difference is the core's own, and alike in all of the element's crystals.", "The remaining notes are on the crystal's structure and ground state.", "In r²SCAN+rVV10, a gap as narrow as this crystal's is often half the real one, or less."]}, "run_times": {"this_property": ["HSE06 single point (16 atoms, 16 k-points): 32 s on 16 vCPUs (AMD EPYC).", "r²SCAN DFPT permittivity and Born charges with their ground state (16 atoms, 108 k-points, 768-point k-mesh for the density and further k-points of its own for the field's response): 12 min on 16 vCPUs (AMD EPYC).", "pydefect, image-charge correction: 1 s on 4 vCPUs (Intel Xeon).", "HSE06 ΔSCF core-level binding energy from a ground state and a spin-polarised core-hole run (64 atoms, 4 k-points): 32 min on 32 vCPUs (AMD EPYC).", "r²SCAN+rVV10 single point (16 atoms, 16 k-points): 12 s on 4 vCPUs (AMD EPYC).", "r²SCAN single point (16 atoms, 16 k-points): 7 s on 4 vCPUs (AMD EPYC).", "r²SCAN ΔSCF core-level binding energy from a ground state and a spin-polarised core-hole run (64 atoms, 4 k-points): 99 s on 16 vCPUs (AMD EPYC).", "Together these used 21 vCPU-hours."]}}